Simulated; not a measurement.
{"property": "segregation of a dopant, solute or vacancy to a planar fault", "host": "Ti", "host_structure": "hcp", "fault": "I2 stacking fault on (0 0 0 1)", "guest": "Sb on a site of Ti", "series": ["Guests on sites of Ti at the I2 stacking fault on (0 0 0 1) in hcp Ti"], "definition": "A segregation energy is that of the cell with the guest at a site, less that with it at the reference, 10.5 Å from the fault's middle. A negative one means that the fault binds the guest.", "method": "r²SCAN, with plane waves and PAW, in a fixed periodic cell of 120 sites, in which the faults lie 23 Å apart and the guest 10.2 Å from its images. The learned potential PET-MAD, which knows no charge, relaxed 15 starts, with the guest or its neighbours pushed off each site. r²SCAN relaxed every atom, from each ideal site, keeping each start's symmetry. The plane waves faded out smoothly about a cutoff of 360 eV, with Gaussian smearing of 0.2 eV, and energies are taken to zero width. It was relaxed on 3×3×1 k-points, and its energy is on 6×6×2. The DFT code's search for lower electronic states ran on each final structure, on the coarser mesh, and included magnetic ones. PBEsol and RPBE repeated the main sites as single points on r²SCAN's structures, at 330 and 330 eV. The structures were scaled by 0.989 for PBEsol and 1.011 for RPBE, which brings the pure host to that functional's own volume. There is no spin–orbit coupling, and no vibration or temperature. Neighbours are listed out to 3.51 Å, or to 1.22 times the nearest one's distance if that is more.", "known_errors": "No segregation energy has been checked directly. The changes that they imply in an intrinsic fault's energy missed their check against four measured alloys of Cu and Ag, with 5 to 10% of solute: all fell, as measured, but the median error was 75% (8 mJ/m²), and the three of Cu fell too far. Wider or longer cells, or denser k-meshes, moved the energies of ten substitutional solutes in nonmagnetic elemental metals by 0.005 eV (5%) on average, and at most by 0.02. Larger cells weren't tried in compounds. A search with three times the starts and no symmetry changed one of 13 cases drawn at random, none of them an interstitial, by over 0.01 eV. That was Ni in TiN, by 0.06, which can leave its site in several directions. A metal's expansion is an estimate, corrected by the finer mesh's stress and a guessed stiffness, and can differ by 0.05 Å from its relaxed structure's.", "doubts": ["Some of these results are doubtful; see the notes after them."], "segregation_energy_on_the_site_nearest_the_fault's_middle_eV": {"r2SCAN": -0.468, "PBEsol": -0.419, "RPBE": -0.408}, "agreement": "The methods agree on the sign. They span 0.06, or 14% of their mean size.", "sites": [{"height_ang": -1.17, "segregation_energy_eV": {"r2SCAN": -0.468, "PBEsol": -0.419, "RPBE": -0.408}, "r2SCAN": {"without_the_guest": {"stacking": "cubic", "neighbours_ang": "3 Ti at 2.888, 3 Ti at 2.895, 6 Ti at 2.936"}, "neighbours_ang": "3 Ti at 2.919, 3 Ti at 2.934, 6 Ti at 2.952", "move_off_the_site_ang": 0.03, "segregation_on_the_coarser_mesh_eV": -0.469}}, {"height_ang": -3.51, "segregation_energy_eV": {"r2SCAN": -0.308, "PBEsol": -0.25, "RPBE": -0.25}, "r2SCAN": {"without_the_guest": {"stacking": "hexagonal", "neighbours_ang": "3 Ti at 2.883, 3 Ti at 2.888, 6 Ti at 2.936"}, "neighbours_ang": "3 Ti at 2.906, 3 Ti at 2.925, 6 Ti at 2.963", "move_off_the_site_ang": 0.03, "segregation_on_the_coarser_mesh_eV": -0.304}}, {"height_ang": -5.84, "segregation_energy_eV": {"r2SCAN": -0.055}, "r2SCAN": {"without_the_guest": {"stacking": "hexagonal", "neighbours_ang": "3 Ti at 2.868, 3 Ti at 2.883, 6 Ti at 2.936"}, "neighbours_ang": "6 Ti at 2.908, 6 Ti at 2.946", "move_off_the_site_ang": 0.01, "segregation_on_the_coarser_mesh_eV": -0.062}}, {"height_ang": -8.16, "segregation_energy_eV": {"r2SCAN": 0.026}, "r2SCAN": {"without_the_guest": {"stacking": "hexagonal", "neighbours_ang": "3 Ti at 2.868, 3 Ti at 2.876, 6 Ti at 2.936"}, "neighbours_ang": "6 Ti at 2.906, 6 Ti at 2.945", "move_off_the_site_ang": 0.0, "segregation_on_the_coarser_mesh_eV": 0.023}}, {"height_ang": -10.48, "role": "the reference", "stands_at_eV": 0.0, "r2SCAN": {"without_the_guest": {"stacking": "hexagonal", "neighbours_ang": "3 Ti at 2.871, 3 Ti at 2.876, 6 Ti at 2.936"}, "neighbours_ang": "6 Ti at 2.906, 6 Ti at 2.944", "move_off_the_site_ang": 0.0}}], "change_in_the_fault's_energy_for_each_percent_of_those_sites_mJ_per_m2": {"about": "It's an estimate for dilute guests spread at random, with no segregation. One part sums the energies on the 6 atomic planes of Ti nearest the fault, and is uncertain by about 3.3, from the reference alone. The other is from the fault's own stress, as each per cent changes the lattice by +0.048%, taken as alike along all axes.", "r2SCAN": -35.3, "its_parts": {"from_the_sites": -35.7, "from_the_lattice": 0.4}}, "relaxation_volume_at_the_reference_from_the_cell's_pressure_r2SCAN_ang3": 2.5, "clean_fault_r2SCAN": {"energy_mJ_per_m2": 343, "expansion_along_the_normal_ang": 0.08, "volume_for_each_site_ang3": 17.38}, "perfect_crystal_r2SCAN": {"space_group": "P6_3/mmc (194)", "unstrained_cell_to_which_the_indices_refer": {"a_ang": 2.936, "b_ang": 2.936, "c_ang": 4.639, "alpha": 90.0, "beta": 90.0, "gamma": 120.0}, "bulk_modulus_at_fixed_shape_and_sites_GPa": 117}, "structures_r2SCAN": {"about": "The atoms are those nearest the guest, in Å from it, with z along the fault's normal.", "cell_ang": [[8.808, -5.085, 0.0], [0.0, 10.17, 0.0], [-1.468, -0.848, 23.278]], "at_a_height_of_-1.17_ang": ["Sb 0.000 0.000 0.000", "Ti 0.001 -1.716 2.361", "Ti -1.485 0.859 2.361", "Ti 1.489 0.860 2.360", "Ti -1.460 -0.843 -2.402", "Ti 1.458 -0.843 -2.403", "Ti -0.001 1.684 -2.403", "Ti 1.483 2.551 -0.041", "Ti 2.951 0.009 -0.041", "Ti -1.467 -2.561 -0.041", "Ti -2.951 0.010 -0.041", "Ti 1.468 -2.562 -0.041", "Ti -1.485 2.553 -0.041", "Ti -2.993 -1.728 2.376", "Ti 2.996 -1.727 2.375", "Ti 0.002 3.458 2.375", "Ti 2.994 1.729 -2.408", "Ti -0.001 -3.457 -2.408", "Ti -2.994 1.728 -2.408", "Ti 0.000 0.000 -4.696", "Ti -1.466 -0.846 4.650", "Ti 1.469 -0.846 4.648", "Ti 0.001 1.695 4.648", "Ti -1.476 -4.209 2.318", "Ti -4.383 0.826 2.318", "Ti 1.480 -4.209 2.318", "Ti -2.905 3.386 2.318", "Ti 2.927 -3.376 -2.373", "Ti 4.387 -0.849 -2.373", "Ti -1.460 4.223 -2.373"], "at_the_reference": ["Sb 0.000 0.000 0.000", "Ti 1.469 -0.848 2.360", "Ti 1.467 -0.847 -2.362", "Ti 0.000 1.696 2.360", "Ti 0.000 1.694 -2.362", "Ti -1.468 -0.848 -2.361", "Ti -1.470 -0.849 2.361", "Ti 1.503 2.532 -0.004", "Ti 2.944 0.036 -0.004", "Ti -1.441 -2.567 -0.004", "Ti -2.944 0.036 -0.004", "Ti 1.442 -2.568 -0.004", "Ti -1.502 2.533 -0.004", "Ti 0.000 -3.448 2.349", "Ti 0.001 -3.448 -2.350", "Ti -2.986 1.724 2.349", "Ti -2.985 1.724 -2.350", "Ti 2.987 1.724 2.349", "Ti 2.987 1.725 -2.350", "Ti 0.000 0.000 4.632", "Ti 0.000 0.000 -4.644", "Ti -4.381 -0.831 2.325", "Ti -2.910 -3.379 2.325", "Ti 2.910 -3.379 2.326", "Ti 4.380 -0.832 -2.328", "Ti -1.471 4.210 2.326", "Ti 1.470 4.209 -2.328", "Ti 2.910 -3.379 -2.328", "Ti -1.471 4.210 -2.328", "Ti -4.372 -2.524 -0.004"]}, "notes_on_the_results": {"doubts": ["The two farthest sites differ by 0.026 eV, or 6% of the largest energy near the fault, so the reference is that uncertain."]}, "run_times": ["r²SCAN relaxation of the perfect crystal, in the DFT code (2 atoms): 17 s on 8 vCPUs (AMD EPYC).", "r²SCAN relaxation of a fault, with single points of it and of the perfect crystal, in the DFT code (10 atoms): 127 s on 16 vCPUs (AMD EPYC).", "a search of a guest's sites and forms on the learned potential PET-MAD (120 atoms): 33 s on 16 vCPUs (Intel Xeon).", "r²SCAN runs of the wide cell without a guest, in the DFT code, 2 runs (120 atoms): 119 to 194 s each on 16 vCPUs (AMD EPYC, AMD EPYC 9755).", "r²SCAN relaxation and single point of a guest at one site, in the DFT code, 5 runs (120 atoms): 817 to 1,057 s each on 32 vCPUs (AMD EPYC 9755).", "PBEsol search for the perfect crystal's volume, in the DFT code (2 atoms): 5 s on 8 vCPUs (AMD EPYC).", "PBEsol single points on r²SCAN's structures, in the DFT code, 3 runs (120 atoms): 534 to 654 s each on 16 vCPUs (AMD EPYC 9755).", "RPBE search for the perfect crystal's volume, in the DFT code (2 atoms): 7 s on 8 vCPUs (AMD EPYC).", "RPBE single points on r²SCAN's structures, in the DFT code, 3 runs (120 atoms): 576 to 704 s each on 16 vCPUs (AMD EPYC 9755, Intel Xeon 6975P-C)."]}